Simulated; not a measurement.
{"formula": "KCdMnBr5", "space_group": "C2/c", "property": "refractive index and optical absorption", "method": {"name": "r²SCAN+U+rVV10 by independent particles, moved to HSE06's gap, without excitons, local fields, phonons or spin–orbit coupling", "program": "dft", "known_error": "We have no test on magnets, and in our tests on 54 other crystals with direct gaps over 1.2 eV, it missed the refractive index measured below the gap by 3% on average."}, "notes": ["In a magnet one shift for all transitions is crude, and those within an ion's own shell, which colour many such crystals, are missing.", "The onsets share the error of HSE06's gap. We have no test on such magnets, and in our tests on 44 magnetic insulators of 3d metals HSE06 missed the measured gap by 0.7 eV on average.", "The remaining notes are on the crystal's structure and ground state.", "In our tests on five chlorides and bromides, the gap in r²SCAN with a U was up to 1.5 eV too narrow.", "r²SCAN+U+rVV10 can choose the wrong magnetic order, or give one to a crystal that really has none."], "structure": {"cell": {"a": 9.121, "b": 12.329, "c": 9.747, "beta": 111.43}, "sites": [["K", "4e", 0, 0.3527, 0.25], ["Cd", "4a", 0, 0, 0], ["Mn", "4e", 0, 0.6837, 0.25], ["Br", "4e", 0, 0.0873, 0.25], ["Br", "8f", 0.1285, 0.2024, 0.6141], ["Br", "8f", 0.1835, 0.4328, 0.9536]], "relaxed_in": "r²SCAN+U+rVV10 (U = 1.7 eV on Mn)", "starting_structure": "a calculated one from the Alexandria database"}, "values": {"refractive_index_at_long_wavelengths": 1.83, "electronic_permittivity": 3.36, "refractive_index_at_589_nm": 1.88, "refractive_index_at_589_nm_by_polarisation": {"nearly perpendicular to the bc plane": 1.86, "along b": 1.88, "at 8° from c": 1.91}, "birefringence_at_long_wavelengths": 0.04, "birefringence_at_589_nm": 0.046, "abbe_number": 24, "onset_of_direct_absorption_at_1_per_μm_eV": 3.97, "onset_above_band_gap_eV": 0.13, "onset_of_direct_absorption_at_10_per_μm_eV": 4.52, "direct_absorption_at_589_nm_per_μm": 0, "efficiency_of_an_ideal_solar_cell_0.5_μm_thick_by_direct_absorption_percent": 0.0}, "ground_state": {"method": "r²SCAN+U+rVV10", "program": "dft", "energy_above_hull_meV_per_atom": 60, "magnetic_order": "antiferromagnetic"}, "notes_on_the_results": {"notes": ["Every transition is moved up by 0.63 eV, which makes the least direct gap 3.84 eV, as in HSE06. That is also its band gap.", "The transition across r²SCAN+U+rVV10's least direct gap is forbidden or nearly so: its Kane energy 2|p|²/m is under 0.01 eV. The first transition at that point whose mean Kane energy is 1 eV or more lies 0.09 eV higher.", "Some polarisation reaches 1 per μm at 3.93 eV, and at 4.09 eV all of them do, a spread of 0.16 eV. The first polarisation lies at 39° from a and the last along b, 90° apart.", "Up to 11 eV, the mean ε₂, smoothed by 0.1 eV, has peaks of 3.3 at 6.4 eV and 4.6 at 8.2 eV."]}, "run_times": {"this_property": ["HSE06 single point with band energies (32 atoms, 6 k-points, bands at 7 k-points, spin-polarised): 72 s on 32 vCPUs (Intel Xeon).", "r²SCAN+U+rVV10 single point with independent-particle optics (32 atoms, 48 k-points, 24-point k-mesh for the optics, 354 bands, k·p interpolation between the k-points, spin-polarised): 5.7 min on 16 vCPUs (Intel Xeon).", "r²SCAN+U+rVV10 single point with independent-particle optics (32 atoms, 48 k-points, 1 k-point for the optics, 92 empty bands, spin-polarised): 4.1 min on 16 vCPUs (Intel Xeon).", "Together these used 3.2 vCPU-hours."]}}